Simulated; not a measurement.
{"formula": "Mg5RhAg4", "space_group": "P4/mmm", "property": "orbital make-up of the electronic states", "method": {"name": "r²SCAN, with Löwdin's projections of the states", "program": "our DFT code", "known_error": "In our tests on 61 crystals, our DFT code and VASP agreed within 0.05 eV on a centre and 1 point on a share nine times in ten, but another choice of orbitals often changes a share by 10 to 60% of itself, and typically moves a centre by 0.1 eV, or by 0.3 for an early metal's d and 0.7 for a metal's p."}, "notes": ["Our DFT code projects the states on free atoms' orbitals, made orthogonal by Löwdin's method, and our own script averages over energy, so counts and shares are approximate.", "A shell's centre is the mean energy of the middle 80% of its filled states, over all its element's atoms, and its marks are the means around their 10% and 90% points. Its count includes its share of the bonds, so a formally empty shell has one too.", "Energies are from the Fermi level, and states are counted down to −12 eV. A shell may have gaps between its marks, so its centre is a mean and needn't be a level. Weight in a distant band can pull a mark far out, and the centre too.", "Densities of states are of both spins, and are converged to about 5%, except beside narrow peaks and in dips. Those at the Fermi level are averaged over about 0.1 eV, so beside a steep edge they take in its tail."], "caution": "Some of these results are doubtful; see the notes after them.", "structure": {"cell": {"a": 3.222, "c": 16.672}, "sites": [["Mg", "1a", 0, 0, 0], ["Mg", "2g", 0, 0, 0.2057], ["Mg", "2g", 0, 0, 0.4138], ["Rh", "1d", 0.5, 0.5, 0.5], ["Ag", "2h", 0.5, 0.5, 0.1026], ["Ag", "2h", 0.5, 0.5, 0.3097]], "relaxed_in": "r²SCAN", "starting_structure": "a calculated one from the Alexandria database"}, "values": {"filled_shells": {"Rh 4d": {"electrons_per_atom": 8.9, "centre_eV": -2.01, "lower_mark_eV": -3.4, "upper_mark_eV": -1.0}, "Ag 4d": {"electrons_per_atom": 9.9, "centre_eV": -5.38, "lower_mark_eV": -6.0, "upper_mark_eV": -4.6}}, "states_at_the_fermi_level_per_eV_per_atom": 0.3, "mean_states_per_eV_per_atom_in_ranges_from_the_fermi_level": {"−1.5 to 0 eV": 0.45, "−0.3 to 0 eV": 0.3, "0 to 0.3 eV": 0.29, "0 to 1.5 eV": 0.27}, "shares_at_the_fermi_level_percent": {"Rh 4d": 12, "Ag 4d": 4, "the rest": 84}, "states_at_the_fermi_level_per_eV_per_atom_of_its_element": {"Rh 4d": 0.37, "Ag 4d": 0.03}}, "ground_state": {"method": "r²SCAN", "program": "our DFT code", "energy_above_hull_meV_per_atom": 4, "magnetic_order": "none"}, "notes_on_the_results": {"notes": ["Within 1.5 eV of the Fermi level the density of states, per eV and atom and averaged over about 0.1 eV, is highest (0.79) at −1.30 eV. It stays above half of that from −2.93 to −0.88 eV, which reaches beyond those 1.5 eV. Within 1.5 eV of the Fermi level it is lowest (0.23) at +1.40 eV.", "The rest of the states lies in shells that aren't named, such as most elements' outer s, or in no orbital, as between the atoms. At the Fermi level it is so large that the named shells are a poor description. Most metals' empty p shells aren't projected on, so their neighbours' counts and shares take in part of that weight."]}, "run_times": {"this_property": ["Our DFT code, r²SCAN single point with density of states (10 atoms, 363 k-points, 1,600-point k-mesh for the density of states): 15 s on 16 vCPUs (AMD EPYC)."]}}